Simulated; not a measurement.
{"formula": "WPd2Au", "space_group": "P4/mmm", "property": "Mössbauer parameters", "of": {"nucleus": "197Au"}, "method": {"name": "r²SCAN", "program": "dft", "known_error": "Those of linear gold(I) were 11 to 38% too small, and those of square-planar gold(III) up to 1.9 mm/s off, most of all where the measured one is near zero."}, "notes": ["Spin–orbit coupling is left out, which can move the gradients at and beside W and Au. In our tests it moved some heavy elements' by next to nothing, and Bi's in Bi₂Se₃ by over half."], "structure": {"cell": {"a": 2.781, "c": 8.088}, "sites": [["W", "1a", 0, 0, 0], ["Pd", "2h", 0.5, 0.5, 0.2352], ["Au", "1b", 0, 0, 0.5]], "relaxed_in": "r²SCAN", "starting_structure": "a calculated one from the Alexandria database"}, "values": {"sites": {"Au": {"isomer_shift_mm_per_s": null, "quadrupole_splitting_mm_per_s": 1.29, "Vzz_1e21_V_per_m2": 12.2, "asymmetry": 0, "Vzz_axis": "along c"}}}, "ground_state": {"method": "r²SCAN", "program": "dft", "energy_above_hull_meV_per_atom": 26, "magnetic_order": "none"}, "notes_on_the_results": {"notes": ["The parameters are for atoms at rest. Velocities are for the γ ray of 77.3 keV. The splitting has the sign of eQVzz, for the ground level's tabulated quadrupole moment Q of +547 mb (Stone, IAEA, INDC(NDS)-0833, 2021).", "At Au the isomer shift comes out as +1.09 mm/s.", "By Löwdin's projections in the DFT code, Au's d orbitals hold 9.73 electrons, and dxy + dx²−y² − (dxz + dyz)/2 − dz² is 0.00, with z along the axis of Vzz. These counts move charge from anions to cations, so they compare only between sites with like neighbours, and to about 0.03 electron. A positive imbalance makes Vzz more positive, but uneven p orbitals, which aren't counted, often outweigh it.", "The isomer shift is against a source in Pt, from the density at the nucleus by a straight line that is fitted to the measured shifts of 12 sites. It misses those by nearly a fifth of their range, so the shift isn't given as a value."]}, "run_times": {"this_property": ["r²SCAN single point with electric field gradients (4 atoms, 15,680 k-points): 2.5 min on 4 vCPUs (Intel Xeon).", "r²SCAN single point with electric field gradients on a coarser k-mesh as a check (4 atoms, 6,174 k-points): 35 s on 4 vCPUs (Intel Xeon).", "r²SCAN single point (4 atoms, 3,380 k-points): 20 s on 4 vCPUs (AMD EPYC).", "Together these used 14 vCPU-minutes."]}}